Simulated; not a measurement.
{"molecule": "Nb(OEt)2", "what": "The cross section and rate for the ionisation of diethoxoniobium by electrons, with its polarisability, in the gas", "formula": "C4H10NbO2", "ligands": {"OEt": "ethoxo"}, "about": "Each species is calculated as one molecule in vacuum, in its lowest form found. Molecules are chosen to fill series, and some have never been made.", "series": ["The ions of M(OEt)2, in the gas", "The ions of NbX2, in the gas", "The ions of Nb(OEt)ₙ, in the gas"], "method": {"structure": "The lowest form found of the neutral, a quartet, from starts that the learned potential OrbMol-v2 proposed. It was relaxed in ωB97X-D3(BJ), in PySCF.", "cross_section": "The binary-encounter-Bethe (BEB) model of Kim and Rudd (Phys. Rev. A 50, 3954), a formula with no fitted constant, on the binding and kinetic energies of Hartree–Fock orbitals from PySCF 2.15.1. Those are in def2-TZVP. The level with the largest share (100%) of the orbital that ωB97X-D3(BJ)'s ion lacks is moved to ωB97M-V's vertical ionisation energy, as is any that lies above that, and the others keep Hartree–Fock's energies, which are often too deep. The rates depend strongly on those levels, so they're rougher than the peak. It's the total over all the ions that a collision gives, but leaves out excitation followed by autoionisation. Orbitals of like energies are listed together. Atoms beyond Ne have that basis uncontracted, and SBKJC core potentials, after Huo and Kim (Chem. Phys. Lett. 319, 576). Ionisation from those cores is left out.", "on_G₀W₀'s_levels": "The same sum, on ωB97X-D3(BJ)'s orbitals in that basis, with their binding energies from PySCF's G₀W₀ (density-fitted, by analytic continuation), and with no level moved. Each estimates a band of the photoelectron spectrum, without spin–orbit coupling, though beyond about 20 eV a real band often breaks up into satellites. Levels that DFT puts deeper than 40 eV only keep DFT's energies, and are marked so. A level's make-up is Löwdin's, in the free atoms' orbitals. Each spin has levels of its own, which only roughly stand for the ion's multiplets.", "dipole_and_polarisability": "ωB97M-V without its VV10 term, in PySCF, with all electrons in x2c-TZVPPall and diffuse functions. The polarisability is the electronic part alone, from the dipole in small static fields."}, "checks_against_measurements": ["On 1 measured peak cross section of a transition metal's compound, BEB on Hartree–Fock's levels is off by 0.30 Å² (2.0%), but that is too few to judge. BEB on G₀W₀'s levels is off by 9.7%.", "The rates, and the cross sections away from the peak, aren't checked.", "On 23 measured first photoelectron bands of transition metals' compounds (mostly closed shells), G₀W₀ is off by a mean of 0.25 eV (2.6%) and at most 0.7 eV, which passes the limit of 5% that was set beforehand. Their deeper levels aren't checked.", "On 16 measured polarisabilities (of hydrides, halides, three metallocenes and OsO4), ωB97M-V is off by a mean of 0.31 Å³ (3.6%), which passes the limit of 6% that was set beforehand, as do its trends. It had no case like this one, so this counts as unchecked."], "vertical_ionisation_energy_eV": {"ωB97M-V": 6.57, "PBE0-D3(BJ)": 6.72, "r²SCAN-D4": 6.92, "B2GP-PLYP-D3(BJ)": 6.64, "CCSD(T)": 6.79}, "Hartree–Fock_orbitals_[binding_eV,kinetic_eV,electrons]": [[7.3, 22.4, 1, "moved to the ionisation energy"], [9.1, 45.3, 2], [11.3, 50.7, 2], [11.7, 50.5, 2], [12.1, 46.4, 4], [14.1, 34.9, 6], [14.3, 30.8, 2], [15.3, 46.8, 2], [15.8, 40.8, 2], [16.6, 41.3, 2], [17.3, 29.5, 4], [17.8, 43.6, 2], [22.2, 40.7, 2], [22.7, 40.6, 2], [27.1, 40.5, 4], [34.8, 70.4, 2], [35.8, 70.4, 2], [42.3, 46.6, 2], [45.2, 45.1, 1], [47.2, 44.9, 3], [73.0, 31.1, 1], [75.9, 30.6, 1], [305.9, 436.0, 8], [558.6, 794.4, 4]], "BEB_cross_section_Å²": {"8 eV": 0.328, "10 eV": 0.878, "12 eV": 1.56, "15 eV": 3.31, "20 eV": 7.12, "30 eV": 12.8, "50 eV": 17.6, "70 eV": 18.8, "100 eV": 18.5, "200 eV": 15.0, "500 eV": 8.92, "1000 eV": 5.44}, "its_peak": {"eV": 78, "Å²": 18.9}, "BEB_rate_coefficient_for_Maxwellian_electrons_m³_per_s": {"kT = 2 eV": {"value": 1.1e-15, "with_the_methods'_highest_and_lowest_ionisation_energies": [9.2e-16, 1.1e-15]}, "kT = 3 eV": {"value": 5.8e-15, "with_the_methods'_highest_and_lowest_ionisation_energies": [5.2e-15, 5.8e-15]}, "kT = 5 eV": {"value": 2.9e-14, "with_the_methods'_highest_and_lowest_ionisation_energies": [2.8e-14, 2.9e-14]}, "kT = 10 eV": {"value": 1.3e-13, "with_the_methods'_highest_and_lowest_ionisation_energies": [1.3e-13, 1.3e-13]}}, "on_G₀W₀'s_levels": {"G₀W₀_levels_[binding_eV,kinetic_eV,electrons,make-up]": [[6.9, 22.4, 1, "58% Nb 5s, 37% Nb 4d"], [7.1, 44.5, 2, "98% Nb 4d"], [10.3, 54.5, 4, "70% O 2p"], [11.0, 48.4, 4, "48% O 2p, 21% C 2p"], [13.3, 34.4, 4, "44% C 2p, 32% H 1s"], [13.3, 37.8, 2, "44% C 2p, 34% H 1s"], [13.6, 31.2, 2, "52% C 2p, 37% H 1s"], [14.1, 46.5, 2, "50% C 2p, 36% O 2p"], [14.5, 39.8, 2, "55% C 2p, 27% O 2p"], [15.3, 41.6, 2, "42% C 2p, 31% O 2p"], [16.0, 28.7, 4, "57% C 2p, 24% H 1s"], [16.3, 44.3, 2, "38% O 2p, 35% C 2p"], [20.0, 41.9, 2, "31% H 1s, 30% C 2s"], [20.4, 42.2, 2, "31% C 2s, 28% H 1s"], [23.8, 42.1, 4, "50% C 2s, 26% H 1s"], [29.6, 70.4, 2, "61% O 2s"], [30.2, 70.4, 2, "62% O 2s"], [38.4, 46.1, 2, "100% Nb 4p"], [41.1, 45.0, 3, "97% Nb 4p", "DFT's"], [41.8, 44.7, 1, "92% Nb 4p", "DFT's"], [64.9, 31.1, 1, "98% Nb 4s", "DFT's"], [66.4, 31.0, 1, "98% Nb 4s", "DFT's"], [280.0, 435.5, 8, "99% C 1s", "DFT's"], [522.5, 793.8, 4, "100% O 1s", "DFT's"]], "BEB_cross_section_Å²": {"8 eV": 0.458, "10 eV": 1.34, "12 eV": 2.55, "15 eV": 4.89, "20 eV": 9.48, "30 eV": 15.8, "50 eV": 20.9, "70 eV": 22.0, "100 eV": 21.4, "200 eV": 17.1, "500 eV": 10.1, "1000 eV": 6.12}, "its_peak": {"eV": 74, "Å²": 22.0}, "BEB_rate_coefficient_for_Maxwellian_electrons_m³_per_s": {"kT = 2 eV": 1.6e-15, "kT = 3 eV": 8.3e-15, "kT = 5 eV": 4e-14, "kT = 10 eV": 1.7e-13}, "agreement": "Its first level, at 6.87 eV, is 5% above ωB97M-V's vertical ionisation energy. Its peak is 17% above that on Hartree–Fock's levels, and its rate at kT = 3 eV is 44% above theirs."}, "in_ωB97M-V": {"dipole_moment_D": 0.24, "mean_polarisability_Å³": 18.2}, "atoms_in_ωB97X-D3(BJ)_Å": "Nb 0.000 0.000 0.000; C 1.118 -0.681 -3.847; C 1.837 0.063 -2.731; O 1.076 0.071 -1.553; H 0.149 -0.205 -4.067; H 0.931 -1.726 -3.555; H 1.724 -0.679 -4.767; H 2.036 1.107 -3.034; H 2.814 -0.409 -2.523; C -1.459 -1.541 3.467; C -1.855 -0.285 2.705; O -1.079 -0.126 1.547; H -1.598 -2.435 2.839; H -0.401 -1.492 3.769; H -2.074 -1.654 4.374; H -2.921 -0.332 2.417; H -1.728 0.607 3.344", "run_times": ["ωB97X-D3(BJ) relaxations of a neutral species, with its vibrations, and its single points in four functionals and with spin–orbit coupling, and its ions at that structure, its Hartree–Fock orbitals and its dipole in small fields, in PySCF (17 atoms): 1,438 s on 8 vCPUs (AMD EPYC).", "ωB97X-D3(BJ) single points of a neutral and its cation, with the neutral's Hartree–Fock orbitals and G0W0 levels, in PySCF (17 atoms): 113 s on 8 vCPUs (AMD EPYC)."]}